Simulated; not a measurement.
{"material": "Pnma PdSi(101) on R-3m PtTe(0001)", "family": "joints between two conductors", "design": {"substrate": "PtTe", "film": "PdSi", "fit": 1}, "method": "One abrupt interface between two stoichiometric slabs in vacuum, at 0 K, with the film strained to the substrate. Each crystal was relaxed beforehand in r²SCAN+rVV10 in VASP. The learned potential PET-MAD ranked its faces and endings, and with D3 chose the arrangement, and but for a ferromagnet set the film's thinning and inner displacements and each slab's far face, which DFT holds as they are. r²SCAN+rVV10 in our DFT code (PAW, 480 eV, dipole correction) relaxed up to 6 Å on each side of the interface, and the same atoms of each slab alone, for up to three pairs of endings. The values are those of the pair with the highest work of separation less what its two cuts cost in the potential.", "check_against_measurements": {"summary": "The works were compared with published values for 30 pairs. The 6 pairs of solid elements, whose values rest on estimated surface energies, were 0.27 J/m² off (root mean square), but the 24 of a metal on a carbide, nitride or boride, mostly measured as liquid drops and then raised by 28% (the median by which the solid metals' calculated surface energies exceed their liquids' measured surface tensions), were 1.3 J/m² too high on average, and their differences hardly beat predicting none (1.15 against 1.26 J/m²). The work functions of 41 faces, nearly all of elements, were 0.31 eV off, and 0.11 eV too low on average. Works between other compounds, and the distance, are unchecked. About a fifth of the library was added after this comparison: most of its magnets, ordered alloys and semimetals, every crystal of over 24 atoms, and those with Pr, Nd or a noble gas.", "properties": {"work of separation": {"bar": "missed, with an error in a change of 1.18 J/m², against a bar of 0.45 and 1.44 for predicting no change", "least_change_taken_as_resolved": "1.45 J/m²"}, "contact potential": {"bar": "missed, with an error in a change of 0.41 eV, against a bar of 0.30 and 0.82 for predicting no change", "least_change_taken_as_resolved": "0.45 eV"}}}, "warnings": ["Nothing tests whether the two crystals would react, or whether this interface could be grown. Other faces, endings or oxygen contents can give very different values."], "substrate": {"formula": "PtTe", "space_group": "R-3m", "lattice_lengths_A": [3.96, 3.96, 20.328], "face": "(0001)", "cells_in_the_ending": 1, "outer_planes_before_relaxing": "Te, Pt at 1.2 Å, Pt at 2.7 Å", "bare_work_function_eV": 4.77}, "film": {"formula": "PdSi", "space_group": "Pnma", "lattice_lengths_A": [5.599, 3.411, 6.148], "face": "(101)", "cells_in_the_ending": 1, "outer_planes_before_relaxing": "Pd₂Si, Si at 0.9 Å, Si at 1.7 Å, Pd₂Si at 2.5 Å", "bare_work_function_eV": 4.82}, "fit": "2 cells of PdSi(101) on 4 of PtTe(0001), with [010] along [10-10], in 54.3 Å² and 80 atoms; the film is strained by +0.5% and −4.8% in the plane and +1.2% along its normal", "values": {"work_of_separation_J_per_m2": 1.14, "shortest_distance_across_A": 2.7, "contact_potential_eV": 0.05}, "standard_errors": {}, "definitions": {"work_of_separation_J_per_m2": "The energy to part the interface into two relaxed slabs, with the film still strained.", "shortest_distance_across_A": "The shortest distance between an atom of the substrate and one of the film.", "contact_potential_eV": "The film's work function less the substrate's, on the bare faces that join."}, "search": ["the learned potential PET-MAD, with D3's dispersion, relaxed 32 placings, and has a work of separation of 1.29 J/m² for this one", "PtTe ends, before relaxing and in one cell of its face, in Te, Pt at 1.2 Å, Pt at 2.7 Å", "PdSi ends, before relaxing and in one cell of its face, in Pd₂Si, Si at 0.9 Å, Si at 1.7 Å, Pd₂Si at 2.5 Å"], "other_endings": [], "bonding": "shortest distance across 2.70 Å (Pd–Te, the film's atom first); contacts within 1.17 times their covalent radii and 0.7 Å of both atoms' shortest: Pd–Te 11.0 per nm² at 2.70–3.12 Å", "structure": {"cell_A": [[0.0, 6.859, 0.0], [-7.92, 0.0, 0.0], [0.0, 0.0, 38.4]], "symbols": "Te Pt Pt Te Te Pt Pt Te Te Pt Pt Te Te Pt Pt Te Te Pt Pt Te Te Pt Pt Te Te Pt Pt Te Te Pt Pt Te Pd Pd Si Si Si Si Pd Pd Pd Pd Si Si Si Si Pd Pd Pd Pd Si Si Si Si Pd Pd Pd Pd Si Si Si Si Pd Pd Pd Pd Si Si Si Si Pd Pd Pd Pd Si Si Si Si Pd Pd", "substrate_atoms": 32, "positions_from_the_learned_potential_A": [[-1.99, 3.43, 7.27], [-3.97, 2.28, 8.51], [-1.98, 1.14, 10.0], [-3.96, 0.0, 11.25], [-3.94, 2.27, 13.96], [-1.95, 1.17, 15.25], [-2.0, 3.46, 16.71], [-4.01, 2.27, 17.91], [-3.97, 6.86, 7.27], [-5.95, 5.71, 8.51], [-3.96, 4.57, 10.0], [-5.94, 3.43, 11.25], [-5.97, 5.7, 13.95], [-3.98, 4.55, 15.23], [-3.92, 6.85, 16.67], [-5.88, 5.69, 17.85], [-5.95, 3.43, 7.27], [-0.01, 2.28, 8.51], [-5.94, 1.14, 10.0], [-0.0, 0.0, 11.25], [-7.89, 2.3, 13.99], [-5.93, 1.12, 15.21], [-5.98, 3.39, 16.66], [-0.08, 2.32, 18.07], [-0.01, 6.86, 7.27], [-1.99, 5.71, 8.51], [-0.0, 4.57, 10.0], [-1.98, 3.43, 11.25], [-2.02, 5.74, 14.0], [-0.04, 4.58, 15.24], [-7.91, 0.02, 16.69], [-1.91, 5.77, 18.06], [-4.49, 2.28, 31.13], [-0.6, 0.57, 31.11], [-6.84, 2.29, 31.02], [-2.23, 2.29, 30.36], [-4.16, 0.56, 29.54], [-7.49, 0.57, 28.96], [-5.86, 2.28, 28.61], [-1.92, 0.57, 28.54], [-0.24, 2.28, 27.04], [-4.25, 0.57, 27.02], [-2.58, 2.28, 26.76], [-5.89, 2.3, 26.17], [-7.78, 0.56, 25.33], [-3.16, 0.56, 24.75], [-1.5, 2.28, 24.47], [-5.5, 0.57, 24.45], [-3.79, 2.28, 22.92], [-7.83, 0.59, 22.9], [-6.14, 2.28, 22.58], [-1.57, 2.29, 21.92], [-3.45, 0.56, 21.09], [-6.73, 0.59, 20.63], [-5.05, 2.31, 20.39], [-1.16, 0.53, 20.31], [-4.49, 5.71, 31.13], [-0.6, 4.0, 31.11], [-6.84, 5.72, 31.02], [-2.23, 5.72, 30.36], [-4.16, 3.99, 29.54], [-7.49, 4.0, 28.96], [-5.86, 5.71, 28.61], [-1.92, 4.0, 28.54], [-0.24, 5.71, 27.04], [-4.25, 4.0, 27.02], [-2.58, 5.71, 26.76], [-5.89, 5.73, 26.17], [-7.78, 3.98, 25.33], [-3.16, 4.0, 24.74], [-1.49, 5.71, 24.46], [-5.5, 4.01, 24.45], [-3.81, 5.73, 22.92], [-7.84, 3.97, 22.9], [-6.18, 5.71, 22.62], [-1.54, 5.71, 21.98], [-3.44, 4.01, 21.13], [-6.77, 3.97, 20.63], [-5.13, 5.68, 20.42], [-1.17, 4.04, 20.29]], "relaxed_positions_A": [[-1.99, 3.43, 7.27], [-3.97, 2.28, 8.51], [-1.98, 1.14, 10.0], [-3.96, 0.0, 11.25], [-3.92, 2.21, 13.98], [-1.93, 1.13, 15.25], [-2.01, 3.43, 16.75], [-4.02, 2.23, 17.92], [-3.97, 6.86, 7.27], [-5.95, 5.71, 8.51], [-3.96, 4.57, 10.0], [-5.94, 3.43, 11.25], [-5.97, 5.63, 13.97], [-3.97, 4.52, 15.21], [-3.9, 6.82, 16.66], [-5.84, 5.65, 17.83], [-5.95, 3.43, 7.27], [-0.01, 2.28, 8.51], [-5.94, 1.14, 10.0], [-0.0, 0.0, 11.25], [-7.87, 2.24, 14.01], [-5.91, 1.07, 15.21], [-5.96, 3.35, 16.67], [-0.09, 2.28, 18.04], [-0.01, 6.86, 7.27], [-1.99, 5.71, 8.51], [-0.0, 4.57, 10.0], [-1.98, 3.43, 11.25], [-2.0, 5.69, 14.03], [-0.02, 4.52, 15.25], [-7.89, -0.03, 16.72], [-1.9, 5.75, 18.08], [-4.5, 2.23, 31.15], [-0.62, 0.52, 31.13], [-6.85, 2.24, 31.05], [-2.24, 2.24, 30.39], [-4.18, 0.51, 29.57], [-7.5, 0.52, 28.99], [-5.87, 2.23, 28.64], [-1.93, 0.52, 28.57], [-0.25, 2.23, 27.07], [-4.26, 0.52, 27.05], [-2.59, 2.23, 26.79], [-5.9, 2.25, 26.2], [-7.79, 0.5, 25.36], [-3.18, 0.52, 24.74], [-1.5, 2.23, 24.5], [-5.52, 0.52, 24.46], [-3.82, 2.24, 22.93], [-7.86, 0.54, 22.9], [-6.16, 2.23, 22.64], [-1.59, 2.24, 21.95], [-3.47, 0.51, 21.11], [-6.76, 0.53, 20.63], [-5.09, 2.2, 20.44], [-1.18, 0.47, 20.34], [-4.5, 5.66, 31.15], [-0.62, 3.95, 31.13], [-6.85, 5.67, 31.05], [-2.24, 5.67, 30.39], [-4.18, 3.94, 29.57], [-7.5, 3.95, 28.99], [-5.87, 5.66, 28.64], [-1.93, 3.95, 28.57], [-0.25, 5.66, 27.07], [-4.26, 3.95, 27.05], [-2.59, 5.66, 26.79], [-5.9, 5.67, 26.2], [-7.79, 3.93, 25.36], [-3.18, 3.95, 24.75], [-1.49, 5.66, 24.5], [-5.52, 3.96, 24.46], [-3.81, 5.66, 22.91], [-7.85, 3.92, 22.89], [-6.19, 5.66, 22.66], [-1.54, 5.65, 22.03], [-3.48, 3.95, 21.08], [-6.75, 3.92, 20.62], [-5.15, 5.67, 20.44], [-1.18, 4.0, 20.31]], "largest_force_eV_per_A": 0.042}, "run_times": ["structure search with the learned potential PET-MAD and D3 (80 atoms): 134 s on 16 vCPUs (AMD EPYC).", "r²SCAN+rVV10 relaxation of a slab in our DFT code, 3 runs (32 to 80 atoms): 83 to 296 s each on 16 vCPUs (Intel Xeon).", "r²SCAN+rVV10 single point of a slab in our DFT code, 3 runs (32 to 80 atoms): 28 to 204 s each on 16 vCPUs (AMD EPYC)."]}